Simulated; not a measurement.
{"formula": "Y2MoO6", "space_group": "C2/c", "property": "elastic stiffness", "method": {"name": "r²SCAN, from the stresses under strains of about 1% with the atoms relaxed, at 0 K", "program": "dft", "known_error": "In our tests of r²SCAN on semiconductors and insulators without moments, the bulk modulus was typically 6% from the measured one (167 crystals), and the shear modulus 4%, mostly too high (57)."}, "notes": ["The constants are the independent ones, in Voigt's notation, with x along a and y in the plane of a and b.", "The first three moduli are a polycrystal's, as Hill's means of Reuss's and Voigt's bounds, and they give the sound speeds and the Debye temperature. The hydrostatic bulk modulus is a single crystal's, in the limit of zero pressure. The minimum conductivity is Cahill's estimate of what vibrations alone would carry in the same solid fully disordered, at high temperature, and isn't the crystal's.", "An elastically stable crystal can still have unstable vibrations.", "The remaining notes are on the crystal's structure and ground state.", "The gap in r²SCAN is typically 20 to 30% too narrow, by our tests."], "structure": {"cell": {"a": 16.381, "b": 11.032, "c": 5.353, "beta": 108.41}, "sites": [["Y", "4e", 0, 0.1077, 0.25], ["Y", "4e", 0, 0.6358, 0.25], ["Y", "8f", 0.1679, 0.1162, 0.8789], ["Mo", "8f", 0.1545, 0.3594, 0.4399], ["O", "8f", 0.0722, 0.2355, 0.5838], ["O", "8f", 0.08, 0.4682, 0.4872], ["O", "8f", 0.0917, 0.0187, 0.0787], ["O", "8f", 0.106, 0.2801, 0.1339], ["O", "8f", 0.2281, 0.296, 0.7408], ["O", "8f", 0.2354, 0.4482, 0.3643]], "relaxed_in": "r²SCAN", "starting_structure": "a measured one from the Crystallography Open Database"}, "values": {"bulk_modulus_GPa": 126, "shear_modulus_GPa": 57.2, "young_modulus_GPa": 149, "poisson_ratio": 0.3, "elastically_stable": true, "elastic_constants_GPa": {"C11": 204, "C12": 72.7, "C13": 90.9, "C22": 213, "C23": 78.5, "C33": 246, "C44": 53.2, "C55": 66.9, "C66": 38.6, "C15": 21.4, "C25": 3.6, "C35": 7.0, "C46": 9.5}, "density_g_per_cm3": 5.35, "hydrostatic_bulk_modulus_GPa": 124, "bulk_modulus_bounds_GPa": [124, 127], "shear_modulus_bounds_GPa": [54.7, 59.8], "universal_anisotropy_index": 0.49, "bulk_over_shear_modulus": 2.2, "young_moduli_along_x_y_z_GPa": [155, 176, 194], "linear_compressibilities_along_x_y_z_per_TPa": [3.1, 2.91, 2.03], "longitudinal_sound_speed_km_per_s": 6.15, "transverse_sound_speed_km_per_s": 3.27, "mean_sound_speed_km_per_s": 3.65, "debye_temperature_K": 466, "minimum_lattice_thermal_conductivity_W_per_m_K": 1.3}, "ground_state": {"method": "r²SCAN", "program": "dft", "energy_above_hull_meV_per_atom": 0, "magnetic_order": "none"}, "run_times": {"this_property": ["r²SCAN relaxation in a fixed cell for the elastic constants, 9 runs (36 atoms, 45 k-points): from 30 s (5 steps) to 3.4 min (7 steps) on 16 vCPUs, summing to 19 min."]}}